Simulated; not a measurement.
{"step": "Ru(Cp)* + O* → Ru* + cyclo[CH(O)CHCHCHCH]*", "abbreviations": {"Cp": "cyclopentadienyl, C5H5"}, "face": "Ru(0001)", "about": "Part of a network of reactions for the thermal atomic layer deposition of Ru on itself. The slab was cut from the crystal at rev-vdW-DF2's lattice (a = 2.711, c = 4.276 Å), and is 6.4 Å thick, with its lowest 50% of atoms held. In rev-vdW-DF2's tests of this slab with Cl, CO and an adatom, a finer k-mesh than the energies' moved an energy of adsorption by up to 0.01 eV (0.5%), a wider cell (where the site was the same) by 0.01 eV (0.6%), and more held layers by 0.07 eV (3.3%), where the percentages are of those energies' mean size.", "method": "Plane-wave PAW DFT in our DFT code. rev-vdW-DF2 made the structures and vibrations, from starts that learned potentials proposed, and r²SCAN+rVV10, optB88-vdW and RPBE are single points on those structures. optB88-vdW is close kin to rev-vdW-DF2, so their agreement shows little, and RPBE has no dispersion, so it binds large fragments too weakly. A star marks what is adsorbed. Each fragment is alone in its cell on a clean face, where a film that grows is crowded and rough. Energies are electronic, with no zero-point energy unless they say so. The slab is Ru64, with its lowest 32 atoms held, in a cell of 1.02 nm² by 25 Å, with a dipole correction. Its k-mesh is 2×2 shifted for structures and 3×3 shifted for energies, which are extrapolated from a Gaussian smearing of 0.2 eV. Each energy had a search for lower electronic states. rev-vdW-DF2's also tested for a magnet, and the other methods have spin only where it found one. Wavenumbers are with the slab held still, so by the reduced mass the stretch of a bond to one of its atoms is too low, by up to about half where that atom is much the lighter. Reactants and products are each at their lowest found, and apart, from runs that aren't among those timed here. Atoms count as bonded within 1.22 times the sum of their covalent radii plus 0.1 Å, and hollows of different stacking aren't told apart.", "search": "The learned potential PET-MAD began 64 scans, and refined the lowest, which it also tried at 24 other places. Another learned potential climbed from 32 copies of the lowest tops. DFT tried 1 of the lowest paths, and a lower one may exist. Moves between sites and conformers are taken to be faster than the step. One calculator jumped between all these structures, which is the likely cause of any warning on its trajectory's energy.", "known_errors": ["Against 15 barriers of small molecules on Ru, Rh, Ir and NiAl, derived from measurements (three are those of functionals that match molecular beams, one of them RPBE), the mean absolute error was 0.41 eV (46% of the mean size) in rev-vdW-DF2, 0.50 (55%) in r²SCAN+rVV10, 0.35 (39%) in optB88-vdW and 0.16 (18%) in RPBE. On average rev-vdW-DF2 put the 7 from the gas 0.56 eV (77%) too low, the 5 splittings on the surface 0.29 eV (31%) too low and the 3 recombinations 0.28 eV (22%) too high. In rev-vdW-DF2, 29 differences between them of over 0.2 eV (0.87 on average) were 58% off, and 86% had the right sign. So rev-vdW-DF2 missed our pass mark (0.2 eV and 25%, with differences under 50% off and 85% right in sign). RPBE met it. Trends between faces are barely tested. No measured case had a halogen, a precursor or a large ligand, or was on Mo or a silicide.", "In all 26 whole reactions that were checked against tabulated enthalpies (of metal halides, carbonyls and RuO₄), all four methods put the way from the gaseous precursor to the film too far uphill, by a mean 1.6 to 1.9 eV a molecule (47% to 57% of the mean size). Their spread doesn't show this error, and how it's shared among the steps is unknown.", "A random 162 steps were searched again on PET-MAD alone, about three times as hard and from another seed. In rev-vdW-DF2 its top was over 0.1 eV lower (about 14% of a typical barrier) in 24, and that much higher in 11. Only 10 of the lower ones were converged saddles that lead to the products, and those were at most 0.5 eV lower.", "As a test of the program alone, VASP made r²SCAN+rVV10 single points on the same structures for 1099 steps of smaller fragments without spin. Its barriers differed from our DFT code's by a mean 0.004 eV (0.6% of their mean size), and by at most 0.03."], "outcome": "The top is a saddle that was converged on DFT's forces, with a negative curvature along its mode. DFT relaxations from its two sides gave the structures before and after it. Those could stop at 0.05 eV/Å, so either may be a shelf and no true minimum. It's the highest point of a path of several stages, not all of which DFT followed.", "top_above_the_reactants_eV": {"rev-vdW-DF2": 2.38, "r²SCAN+rVV10": 2.55, "optB88-vdW": 2.49, "RPBE": 3.11, "range": "0.73 eV, 28% of their mean size (0.17 eV without RPBE)"}, "reaction_energy_eV": {"rev-vdW-DF2": 1.44, "r²SCAN+rVV10": 1.56, "optB88-vdW": 1.54, "RPBE": 1.96, "range": "0.52 eV, 32% of their mean size (0.12 eV without RPBE)", "signs": "agree"}, "rates": {"about": "By transition-state theory, at kT/h over the highest in free energy of the top and the two sides, with no tunnelling, diffusion or count of equivalent paths. Where two fragments meet, a constant is per site, and is to be multiplied by both coverages. The adsorbate's atoms vibrate harmonically on a rigid slab, with imaginary modes and those under 50 cm⁻¹ raised to that, which understates the entropy of what is loosely bound.", "°C": [200, 300, 400], "forward": {"rev-vdW-DF2_zero_point_change_to_the_top_eV": -0.09, "rev-vdW-DF2_prefactor_over_the_top_at_300_°C_per_s": "9.9e+10", "log10_rate_constant_per_s": {"rev-vdW-DF2": [-13.4, -9.2, -6.2], "r²SCAN+rVV10": [-15.3, -10.7, -7.5], "optB88-vdW": [-14.6, -10.1, -7.0], "RPBE": [-21.2, -15.6, -11.6], "range": [7.8, 6.4, 5.4], "range_without_RPBE": [1.9, 1.5, 1.3]}}, "backward": {"rev-vdW-DF2_zero_point_change_to_the_top_eV": -0.07, "rev-vdW-DF2_prefactor_over_the_top_at_300_°C_per_s": "2.7e+12", "log10_rate_constant_per_s": {"rev-vdW-DF2": [3.1, 4.8, 5.9], "r²SCAN+rVV10": [2.6, 4.3, 5.6], "optB88-vdW": [3.0, 4.7, 5.8], "RPBE": [0.8, 2.9, 4.3], "range": [2.3, 1.9, 1.6], "range_without_RPBE": [0.5, 0.5, 0.3]}}}, "in_rev-vdW-DF2": {"apart": {"Ru(Cp)*": "Ru to 3 Ru", "O*": "O to 3 Ru", "Ru*": "Ru to 3 Ru", "cyclo[CH(O)CHCHCHCH]*": "O to 1 Ru; C to 1 Ru (×3); C to 2 Ru"}, "along_the_path": {"before": {"eV_against_the_top_on_the_structures_mesh": -0.35, "parting_Ru1–C8_Å": 2.14, "forming_C10–O12_Å": 1.47, "bonded": "Ru to 3 Ru; C to 1 Ru (×3); O to 3 Ru"}, "top": {"eV_against_the_top_on_the_structures_mesh": 0.0, "parting_Ru1–C8_Å": 2.31, "forming_C10–O12_Å": 1.48, "bonded": "Ru to 3 Ru; C to 1 Ru (×3); O to 3 Ru"}, "after": {"eV_against_the_top_on_the_structures_mesh": -0.7, "parting_Ru1–C8_Å": 3.46, "forming_C10–O12_Å": 1.4, "bonded": "Ru to 3 Ru; C to 1 Ru (×3); C to 2 Ru; O to 1 Ru"}}, "at_the_top": {"bonds_to_the_slab_Å": {"Ru1–Ru(s)": [2.27, 2.47, 2.53], "C2–Ru(s)": [2.22], "C4–Ru(s)": [2.22], "C6–Ru(s)": [2.21], "O12–Ru(s)": [2.1, 2.15, 2.28]}, "own_bonds_Å": {"C2–C4": 1.47, "C4–C6": 1.47, "Ru1–C8": 2.31, "C6–C8": 1.45, "C2–C10": 1.52, "C8–C10": 1.52, "C10–O12": 1.48}, "bader_charge_e": -0.89, "bader_charges_e": {"Ru1": 0.06, "C2": -0.14, "C4": -0.14, "C6": -0.12, "C8": -0.19, "C10": 0.42, "O12": -0.95}, "work_function_eV": {"clean": 5.3, "with_it": 4.21}, "d_band_centre_of_the_bonded_atoms_when_clean_eV": -1.46, "largest_move_of_a_slab_atom_Å": 0.21, "wavenumbers_cm-1": "126i 77 108 133 198 207 249 306 335 370 444 496 547 627 696 738 764 797 850 882 902 915 937 1001 1029 1182 1203 1215 1246 1270 1317 2653 2911 2979 3039 3067", "structure_Å": "Ru1 0.00 0.00 1.74; C2 2.55 -3.59 2.18; H3 3.44 -4.05 2.63; C4 1.31 -4.36 2.11; H5 1.23 -5.35 2.58; C6 0.19 -3.41 2.25; H7 -0.79 -3.73 2.62; C8 0.70 -2.07 2.49; H9 0.13 -1.49 3.27; C10 2.22 -2.16 2.60; H11 2.60 -1.83 3.58; O12 2.85 -1.29 1.59; Ru(s) -1.37 -0.57 0.02; Ru(s) 0.19 1.91 0.09; Ru(s) 1.69 -0.53 0.01; Ru(s) 2.94 -2.86 0.12; Ru(s) 1.54 -5.18 0.06; Ru(s) 0.15 -2.86 0.11; Ru(s) 4.27 -0.49 -0.01"}}, "run_times": ["a search for a fragment's poses with the learned potential PET-MAD (75 atoms): 239 s on 16 vCPUs (AMD EPYC).", "a search for a step's saddles with the learned potential PET-MAD (76 atoms): 3,085 s on 16 vCPUs (AMD EPYC).", "rev-vdW-DF2 search for a saddle and its ends in our DFT code, with the learned potential PET-MAD choosing the steps (76 atoms): 514 s on 16 vCPUs (AMD EPYC).", "rev-vdW-DF2 relaxation of a slab in our DFT code (64 atoms): 29 s on 16 vCPUs (AMD EPYC).", "rev-vdW-DF2 single point on a slab in our DFT code, with a search for lower electronic states, 3 runs (64 to 76 atoms): 18 to 319 s each on 16 vCPUs (AMD EPYC).", "r²SCAN+rVV10 single point on a slab in our DFT code, with a search for lower electronic states, 2 runs (64 to 76 atoms): 115 to 136 s each on 16 vCPUs (AMD EPYC).", "optB88-vdW single point on a slab in our DFT code, with a search for lower electronic states, 2 runs (64 to 76 atoms): 35 to 52 s each on 16 vCPUs (AMD EPYC).", "RPBE single point on a slab in our DFT code, with a search for lower electronic states, 2 runs (64 to 76 atoms): 31 to 37 s each on 16 vCPUs (AMD EPYC).", "searches for saddles and their ends with a learned potential, and not DFT (76 atoms): 31 s on one shared H100.", "rev-vdW-DF2 force constants of an adsorbate by finite differences in our DFT code, 2 runs (76 atoms): 464 to 491 s each on 16 vCPUs (AMD EPYC)."]}